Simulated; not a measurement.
{"formula": "MnVS3", "space_group": "P2_1/m", "property": "electric field gradients and quadrupole couplings", "method": {"name": "r²SCAN", "program": "dft", "known_error": "In our tests on 74 crystals, none a known magnet or with a U, 83 quadrupole couplings lay typically 10% from the measured ones, but small ones can be far off, and in four salts with nearly degenerate d orbitals Fe's Mössbauer splittings were mostly 1.6 to 3 times too large."}, "notes": ["The gradients are for atoms at rest. Vzz is the tensor's principal value of largest size. A coupling is the size of eQVzz/h, for the isotope's tabulated quadrupole moment Q (Stone, IAEA, INDC(NDS)-0833, 2021). A site's number counts its element's sites in the structure's order.", "The gradients are those of the magnetic state, whose order, uneven filling of the orbitals or slight distortion can give a site a gradient or an asymmetry that the structure's symmetry forbids. Where it makes a site's atoms differ, the largest is given. An NQR line leaves out the hyperfine field of that order, which would split it.", "The remaining notes are on the crystal's structure and ground state.", "Without a U, r²SCAN can turn an insulating sulfide or selenide with moments into a metal, as r²SCAN did GaV₄S₈ in our tests, though most such metals had no gap in HSE06 either.", "r²SCAN can give a metal moments that are too large, or that the real one lacks, and can choose the wrong order."], "caution": "Some of these results are doubtful; see the notes after them.", "values": {"sites": {"Mn": {"Vzz_1e21_V_per_m2": -0.2, "asymmetry": 0.37, "isotope": "55Mn", "quadrupole_coupling_size_MHz": 1.63, "highest_NQR_line_MHz": 0.475}, "V": {"Vzz_1e21_V_per_m2": 2.0, "asymmetry": 0.57, "Vzz_axis": "at 23° to its shortest bond (to S)", "isotope": "51V", "quadrupole_coupling_size_MHz": 2.51, "highest_NQR_line_MHz": 0.519}, "S1": {"Vzz_1e21_V_per_m2": -1.99, "asymmetry": 0.69, "isotope": "33S", "quadrupole_coupling_size_MHz": 3.34, "highest_NQR_line_MHz": 1.8}, "S2": {"Vzz_1e21_V_per_m2": -3.41, "asymmetry": 0.09, "isotope": "33S", "quadrupole_coupling_size_MHz": 5.72, "highest_NQR_line_MHz": 2.87}, "S3": {"Vzz_1e21_V_per_m2": 0.53, "asymmetry": 0.86, "isotope": "33S", "quadrupole_coupling_size_MHz": 0.889, "highest_NQR_line_MHz": 0.496}}}, "structure": {"cell": {"a": 6.057, "b": 3.519, "c": 8.457, "beta": 102.9}, "sites": [["Mn", "2e", 0.2234, 0.25, 0.4828], ["V", "2e", 0.3869, 0.25, 0.8535], ["S", "2e", 0.5291, 0.25, 0.3377], ["S", "2e", 0.7487, 0.25, 1.0046], ["S", "2e", 0.996, 0.25, 0.6733]], "relaxed_in": "r²SCAN", "starting_structure": "a calculated one from the Alexandria database"}, "ground_state": {"method": "r²SCAN", "program": "dft", "energy_above_hull_meV_per_atom": 39, "magnetic_order": "antiferromagnetic"}, "notes_on_the_results": {"notes": ["By Löwdin's projections, V's d orbitals hold 3.72 electrons, and dxy + dx²−y² − (dxz + dyz)/2 − dz² is +0.16, with z along the axis of Vzz. These counts move charge from anions to cations, so they compare only between sites with like neighbours, and to about 0.03 electron. A positive imbalance makes Vzz more positive, but uneven p orbitals, which aren't counted, often outweigh it.", "At Mn, S1, S2 and S3, a coarser mesh of k-points may change the gradient by up to a quarter, or by 0.04 × 10²¹ V/m² where it is small.", "Where the asymmetry is near 1, Vzz's sign and axis say little."]}, "run_times": {"this_property": ["r²SCAN single point with electric field gradients, 2 runs (20 atoms, spin-polarised): 71 s (252 k-points) and 1.8 min (528 k-points) on 16 vCPUs (AMD EPYC).", "r²SCAN single point (20 atoms, 280 k-points, spin-polarised): 89 s on 16 vCPUs (AMD EPYC).", "Together these used 72 vCPU-minutes."]}}